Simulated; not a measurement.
{"formula": "Pr2Br5", "space_group": "P2_1/m", "property": "refractive index and optical absorption", "method": {"name": "r²SCAN+rVV10 by independent particles, moved to HSE06's gap, without excitons, local fields, phonons or spin–orbit coupling", "program": "our DFT code", "known_error": "We have no test on magnets or with 4f electrons held in the core, and in our tests on 54 other crystals with direct gaps over 1.2 eV, it missed the refractive index measured below the gap by 3% on average."}, "notes": ["In a magnet one shift for all transitions is crude, and those within an ion's own shell, which colour many such crystals, are missing. The 4f electrons of Pr are held in the core, so every transition from or to them is missing, and the real crystal can absorb light below these onsets.", "The onsets share the error of HSE06's gap. We have no test on such magnets, and in our tests on 44 magnetic insulators of 3d metals HSE06 missed the measured gap by 0.7 eV on average.", "The remaining notes are on the crystal's structure and ground state.", "Pr is calculated as trivalent, with its 4f electrons held in the core, so their moment and levels are left out. Its PAW file is pslibrary's, regenerated with an added f projector that was set by agreement with VASP.", "r²SCAN+rVV10 can choose the wrong magnetic order, or give one to a crystal that really has none."], "caution": "The crystal's structure or ground state is in some doubt; see the notes after the results.", "values": {"refractive_index_at_long_wavelengths": 2.33, "electronic_permittivity": 5.43, "refractive_index_at_589_nm": 2.41, "refractive_index_at_589_nm_by_polarisation": {"along a": 1.98, "perpendicular to the ab plane": 2.27, "along b": 2.93}, "birefringence_at_long_wavelengths": 0.318, "birefringence_at_589_nm": 0.951, "abbe_number": null, "onset_of_direct_absorption_at_1_per_μm_eV": 1.13, "onset_above_band_gap_eV": 0.21, "onset_of_direct_absorption_at_10_per_μm_eV": 1.91, "direct_absorption_at_589_nm_per_μm": 14, "efficiency_of_an_ideal_solar_cell_0.5_μm_thick_by_direct_absorption_percent": 22.4}, "structure": {"cell": {"a": 7.809, "b": 4.186, "c": 13.334, "beta": 91.17}, "sites": [["Pr", "2e", 0.0754, 0.25, 0.3404], ["Pr", "2e", 0.576, 0.25, 0.8387], ["Br", "2e", 0.149, 0.25, 0.1187], ["Br", "2e", 0.1711, 0.25, 0.7291], ["Br", "2e", 0.4568, 0.25, 0.3236], ["Br", "2e", 0.6509, 0.25, 0.0695], ["Br", "2e", 0.8072, 0.25, 0.51]], "relaxed_in": "r²SCAN+rVV10", "starting_structure": "a calculated one from the Materials Project"}, "ground_state": {"method": "r²SCAN+rVV10", "program": "our DFT code", "energy_above_hull_meV_per_atom": 0, "magnetic_order_without_4f_moments": "antiferromagnetic", "kind_of_order_is_decided_in_this_method": false}, "notes_on_the_results": {"notes": ["Every transition is moved up by 0.32 eV, which makes the least direct gap 1.07 eV, as in HSE06. The band gap in HSE06 is 0.92 eV, and without phonons nothing is absorbed between the two.", "The transition across r²SCAN+rVV10's least direct gap is forbidden or nearly so: its Kane energy 2|p|²/m is under 0.01 eV. No transition at that point up to 3.0 eV higher has a mean Kane energy of 1 eV.", "Some polarisation reaches 1 per μm at 1.12 eV, and at 1.94 eV all of them do, a spread of 0.81 eV. The first polarisation lies at 10° from a and the last at 31° from c, 70° apart. In between, the strongest absorption falls back to 0.03 per μm, at 1.54 eV.", "Up to 8 eV, the mean ε₂, smoothed, has peaks of 0.94 at 1.3 eV, 3.2 at 2.0 eV and 8.9 at 7.2 eV.", "Light of 589 nm lies above the direct gap, so the index there is the real part of a complex one, which we haven't tested and which can change fast with the wavelength. The mean index doesn't rise from 656 nm to 486, where it is 2.78 and 2.16, so it has no Abbe number.", "Sunlight (AM1.5G) offers 52.0 mA/cm² above the band gap of 0.92 eV, of which a film 500 nm thick on a mirror, with no reflection at its front, absorbs 38.7 by direct transitions. With only the radiative loss of a perfect absorber with that gap, a film's efficiency would be 22.4%.", "The remaining notes are on the crystal's structure and ground state.", "The magnetic order is undecided, since the lowest states are too close to rank with confidence.", "The gap depends on the order: in r²SCAN+rVV10 and on the same k-points, another state, with a net moment of 1.0 μB per formula unit, has a gap that is 0.24 eV narrower.", "Where a spin is spread over several atoms, as here, the gap in r²SCAN+rVV10 was typically about half of HSE06's in our tests."]}, "run_times": {"this_property": ["Our DFT code, HSE06 single point with band energies (28 atoms, 15 k-points, bands at 9 k-points, spin-polarised): 18 min on 32 vCPUs (AMD EPYC).", "Our DFT code, r²SCAN+rVV10 single point with independent-particle optics, 2 runs (28 atoms, 48 k-points, spin-polarised): 1.9 min (1 k-point for the optics, 85 empty bands) and 38 min (191 empty bands) on 16 vCPUs (AMD EPYC).", "Together these used 20 vCPU-hours."]}}